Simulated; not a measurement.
{"series": "Cd on Al's site in different crystals", "what_changes": "the host, in order of its band gap", "about": "These values are gathered from the members' own records, and the series may have further members that aren't given here. A pair of members is compared in the methods that have both. The methods disagree on it if two put it in opposite orders, each by more than any stated margin, and it's otherwise too close to tell if one is within that margin. Signs are counted likewise. A percentage is null where the mean size is within the margin. Agreement between methods doesn't show that they're right.", "quantities": [{"quantity": "the donor level, at which it stops being positive, in eV below the conduction-band bottom", "methods_and_checks": ["Each member is one guest atom in a supercell at one k-point, corrected for the cell's size, and usually by a larger cell in r²SCAN, which in narrow gaps has four. With VASP its structures were searched for in PBEsol and relaxed in r²SCAN, with rVV10 where that is named. The hybrids HSE06 and DD-RSH-CAM, in our DFT code, start mainly from those and from each other's, and r²SCAN's levels are set against HSE06's band edges, so the three aren't independent. Spin–orbit coupling is left out. Where an element has several sites, members may be on different ones. A value that isn't settled is left out, and the members' own records have further doubts. On 104 measured levels r²SCAN was 14% of the gap off on average, which passed our mark. It missed on 3d metals on a site and in Ge. On 105 measured levels HSE06 was 13% of the gap off on average, which passed our mark. It missed on 3d metals on a site, on interstitials and in Ge. On 98 measured levels DD-RSH-CAM was 16% of the gap off on average, which passed our mark. It missed on 3d metals on a site, on interstitials, in Ge, on single acceptors, on interstitial hydrogen and on 3d metals. The tests of the method as it's run here weren't blind: the calculation, and our rules for which values count, were refined after results on those cases had been seen, though nothing was fitted to them. In earlier blind tests against measurement, all three passed our mark on hydrogen and missed it on single donors, and r²SCAN passed it on 3d metals and missed it on single acceptors. A level in the gap is never negative, so the tally of signs says nothing here."], "members": [{"member": "In3AlAs4 (P-43m)", "note": "None was found in each method."}, {"member": "GaAlSb2 (P-4m2)", "note": "None was found in each method."}, {"member": "Al2SbAs (P-4m2)", "note": "None is counted, though there may be one, in each method. It has no larger supercell."}, {"member": "Ga7AlAs8 (F-43m)", "note": "None was found in each method."}, {"member": "Al4Sb3As (P-43m)", "note": "None is counted, though there may be one, in each method. It has no larger supercell."}, {"member": "Ga3AlAs4 (P-43m)", "note": "None was found in each method."}, {"member": "Al8SbAs7 (F-43m)", "note": "None is counted, though there may be one, in each method."}, {"member": "AlSb (F-43m)", "note": "None is counted, though there may be one, in each method. It has no larger supercell."}, {"member": "GaAlAs2 (P-4m2)", "note": "None was found in each method."}, {"member": "AlAs (F-43m)", "note": "None is counted, though there may be one, in r²SCAN and HSE06. It isn't settled in DD-RSH-CAM."}, {"member": "InAl3As4 (P-43m)", "note": "None was found in r²SCAN and HSE06. None is counted, though there may be one, in DD-RSH-CAM."}, {"member": "Ga3AlP4 (P-43m)", "note": "None was found in HSE06. None is counted, though there may be one, in r²SCAN. It isn't settled in DD-RSH-CAM."}, {"member": "InAlP2 (P-4m2)", "note": "None was found in r²SCAN and HSE06. It isn't settled in DD-RSH-CAM."}, {"member": "AlP (F-43m)", "note": "None is counted, though there may be one, in r²SCAN and HSE06. It isn't settled in DD-RSH-CAM."}, {"member": "GaAl3P4 (P-43m)", "note": "None was found in each method. It has no larger supercell."}, {"member": "InAl3P4 (P-43m)", "note": "None is counted, though there may be one, in r²SCAN.", "HSE06": 2.28, "DD-RSH-CAM": 2.31}, {"member": "YAl3N4 (Cm)", "note": "None is counted, though there may be one, in r²SCAN and HSE06.", "DD-RSH-CAM": 3.69}, {"member": "InAl7N8 (Cm)", "note": "None is counted, though there may be one, in r²SCAN. In HSE06 a state came from a start with a further trapped hole, which r²SCAN wasn't given.", "HSE06": 4.38, "DD-RSH-CAM": 4.66}, {"member": "GaAl7N8 (Cm)", "note": "None is counted, though there may be one, in r²SCAN.", "HSE06": 5.0, "DD-RSH-CAM": 5.22}, {"member": "ScAl7N8 (Cm)", "note": "None was found in r²SCAN. None is counted, though there may be one, in HSE06 and DD-RSH-CAM. In HSE06 and DD-RSH-CAM a state came from a start with a further trapped hole, which r²SCAN wasn't given."}, {"member": "AlN (P6_3mc)", "note": "None is counted, though there may be one, in r²SCAN.", "HSE06": 5.23, "DD-RSH-CAM": 5.45}, {"member": "Y3Al5O12 (Ia-3d)", "note": "None is counted, though there may be one, in r²SCAN.", "HSE06": 5.47, "DD-RSH-CAM": 6.34}, {"member": "MgAl2O4 (Fd-3m)", "note": "None is counted, though there may be one, in r²SCAN.", "HSE06": 6.17, "DD-RSH-CAM": 7.08}], "agreement": {"margin": 0.05, "HSE06 against DD-RSH-CAM": {"on_each_member's_sign": {"agree": 6, "disagree": 0}, "on_each_pair's_order": {"agree": 15, "disagree": 0}, "mean_difference": -0.422, "mean_absolute_difference_as_percent_of_the_mean_size": 8.1, "mean_absolute_difference_in_changes_between_members_as_percent_of_their_mean_size": 22.0}}}, {"quantity": "the acceptor level, at which it turns negative, in eV above the valence-band top", "methods_and_checks": ["Each member is one guest atom in a supercell at one k-point, corrected for the cell's size, and usually by a larger cell in r²SCAN, which in narrow gaps has four. With VASP its structures were searched for in PBEsol and relaxed in r²SCAN, with rVV10 where that is named. The hybrids HSE06 and DD-RSH-CAM, in our DFT code, start mainly from those and from each other's, and r²SCAN's levels are set against HSE06's band edges, so the three aren't independent. Spin–orbit coupling is left out. Where an element has several sites, members may be on different ones. A value that isn't settled is left out, and the members' own records have further doubts. On 104 measured levels r²SCAN was 14% of the gap off on average, which passed our mark. It missed on 3d metals on a site and in Ge. On 105 measured levels HSE06 was 13% of the gap off on average, which passed our mark. It missed on 3d metals on a site, on interstitials and in Ge. On 98 measured levels DD-RSH-CAM was 16% of the gap off on average, which passed our mark. It missed on 3d metals on a site, on interstitials, in Ge, on single acceptors, on interstitial hydrogen and on 3d metals. The tests of the method as it's run here weren't blind: the calculation, and our rules for which values count, were refined after results on those cases had been seen, though nothing was fitted to them. In earlier blind tests against measurement, all three passed our mark on hydrogen and missed it on single donors, and r²SCAN passed it on 3d metals and missed it on single acceptors. A level in the gap is never negative, so the tally of signs says nothing here."], "members": [{"member": "In3AlAs4 (P-43m)", "note": "A hydrogen-like model gives it in each method.", "r²SCAN+rVV10": 0.04, "HSE06": 0.04, "DD-RSH-CAM": 0.04}, {"member": "GaAlSb2 (P-4m2)", "note": "A hydrogen-like model gives it in r²SCAN+rVV10. A spread carrier makes it less sure in HSE06 and DD-RSH-CAM.", "r²SCAN+rVV10": 0.02, "HSE06": 0.17, "DD-RSH-CAM": 0.23}, {"member": "Al2SbAs (P-4m2)", "note": "A spread carrier makes it less sure in DD-RSH-CAM. It isn't settled in r²SCAN+rVV10. It has no larger supercell.", "HSE06": 0.4, "DD-RSH-CAM": 0.47}, {"member": "Ga7AlAs8 (F-43m)", "note": "A hydrogen-like model gives it in r²SCAN. A spread carrier makes it less sure in HSE06 and DD-RSH-CAM.", "r²SCAN": 0.04, "HSE06": 0.12, "DD-RSH-CAM": 0.19}, {"member": "Al4Sb3As (P-43m)", "note": "A hydrogen-like model gives it in HSE06. It isn't settled in r²SCAN+rVV10. It has no larger supercell.", "HSE06": 0.06, "DD-RSH-CAM": 0.11}, {"member": "Ga3AlAs4 (P-43m)", "note": "It is probably shallower than is given in r²SCAN. A spread carrier makes it less sure in HSE06 and DD-RSH-CAM.", "r²SCAN": 0.14, "HSE06": 0.23, "DD-RSH-CAM": 0.3}, {"member": "Al8SbAs7 (F-43m)", "note": "It rests on a trapped carrier's orbital in r²SCAN.", "r²SCAN": 0.58, "HSE06": 0.74, "DD-RSH-CAM": 0.83}, {"member": "AlSb (F-43m)", "note": "A spread carrier makes it less sure in HSE06 and DD-RSH-CAM. It isn't settled in r²SCAN+rVV10. It has no larger supercell.", "HSE06": 0.27, "DD-RSH-CAM": 0.35}, {"member": "GaAlAs2 (P-4m2)", "note": "It is probably shallower than is given in r²SCAN. A spread carrier makes it less sure in HSE06 and DD-RSH-CAM.", "r²SCAN": 0.12, "HSE06": 0.19, "DD-RSH-CAM": 0.27}, {"member": "AlAs (F-43m)", "note": "It rests on a trapped carrier's orbital in r²SCAN. A spread carrier makes it less sure in HSE06. It isn't settled in DD-RSH-CAM.", "r²SCAN": 0.52, "HSE06": 0.46}, {"member": "InAl3As4 (P-43m)", "note": "It is probably shallower than is given in r²SCAN. A spread carrier makes it less sure in HSE06 and DD-RSH-CAM.", "r²SCAN": 0.19, "HSE06": 0.31, "DD-RSH-CAM": 0.39}, {"member": "Ga3AlP4 (P-43m)", "note": "It is probably shallower than is given in r²SCAN. A spread carrier makes it less sure in HSE06. It isn't settled in DD-RSH-CAM.", "r²SCAN": 0.2, "HSE06": 0.31}, {"member": "InAlP2 (P-4m2)", "note": "It is probably shallower than is given in r²SCAN. A spread carrier makes it less sure in HSE06. It isn't settled in DD-RSH-CAM.", "r²SCAN": 0.1, "HSE06": 0.2}, {"member": "AlP (F-43m)", "note": "It rests on a trapped carrier's orbital in r²SCAN. A spread carrier makes it less sure in HSE06. It isn't settled in DD-RSH-CAM.", "r²SCAN": 0.64, "HSE06": 0.58}, {"member": "GaAl3P4 (P-43m)", "note": "It has no larger supercell.", "r²SCAN": 0.32, "HSE06": 0.2, "DD-RSH-CAM": 0.33}, {"member": "InAl3P4 (P-43m)", "note": "It rests on a trapped carrier's orbital in r²SCAN.", "r²SCAN": 0.4, "HSE06": 0.31, "DD-RSH-CAM": 0.43}, {"member": "YAl3N4 (Cm)", "note": "It rests on a trapped carrier's orbital in r²SCAN.", "r²SCAN": 0.76, "HSE06": 0.64, "DD-RSH-CAM": 1.14}, {"member": "InAl7N8 (Cm)", "note": "It rests on a trapped carrier's orbital in r²SCAN. In HSE06 a state came from a start with a further trapped hole, which r²SCAN wasn't given.", "r²SCAN": 1.13, "HSE06": 0.91, "DD-RSH-CAM": 1.44}, {"member": "Al7BN8 (Cm)", "note": "It isn't settled in HSE06 and DD-RSH-CAM.", "r²SCAN": 1.24}, {"member": "GaAl7N8 (Cm)", "note": "It rests on a trapped carrier's orbital in r²SCAN.", "r²SCAN": 1.26, "HSE06": 0.93, "DD-RSH-CAM": 1.5}, {"member": "ScAl7N8 (Cm)", "note": "In HSE06 and DD-RSH-CAM a state came from a start with a further trapped hole, which r²SCAN wasn't given.", "r²SCAN": 1.19, "HSE06": 0.92, "DD-RSH-CAM": 1.41}, {"member": "AlN (P6_3mc)", "note": "It rests on a trapped carrier's orbital in r²SCAN.", "r²SCAN": 1.33, "HSE06": 0.98, "DD-RSH-CAM": 1.59}, {"member": "Y3Al5O12 (Ia-3d)", "note": "It rests on a trapped carrier's orbital in r²SCAN.", "r²SCAN": 1.68, "HSE06": 1.12, "DD-RSH-CAM": 1.87}, {"member": "MgAl2O4 (Fd-3m)", "note": "It rests on a trapped carrier's orbital in r²SCAN.", "r²SCAN": 2.3, "HSE06": 1.58, "DD-RSH-CAM": 2.54}], "agreement": {"margin": 0.05, "all methods": {"on_each_member's_sign": {"agree": 20, "disagree": 0, "too_close_to_tell": 3}, "on_each_pair's_order": {"agree": 205, "disagree": 4, "too_close_to_tell": 24}}, "DD-RSH-CAM against HSE06": {"on_each_member's_sign": {"agree": 18, "disagree": 0, "too_close_to_tell": 1}, "on_each_pair's_order": {"agree": 153, "disagree": 1, "too_close_to_tell": 17}, "mean_difference": 0.279, "mean_absolute_difference_as_percent_of_the_mean_size": 52.5, "mean_absolute_difference_in_changes_between_members_as_percent_of_their_mean_size": 63.4}, "r²SCAN against HSE06": {"on_each_member's_sign": {"agree": 17, "disagree": 0, "too_close_to_tell": 1}, "on_each_pair's_order": {"agree": 135, "disagree": 4, "too_close_to_tell": 14}, "mean_difference": 0.121, "mean_absolute_difference_as_percent_of_the_mean_size": 33.8, "mean_absolute_difference_in_changes_between_members_as_percent_of_their_mean_size": 60.0}, "r²SCAN+rVV10 against HSE06": {"on_each_member's_sign": {"agree": 0, "disagree": 0, "too_close_to_tell": 2}, "on_each_pair's_order": {"agree": 0, "disagree": 0, "too_close_to_tell": 1}, "mean_difference": -0.075, "mean_absolute_difference_as_percent_of_the_mean_size": 71.4, "mean_absolute_difference_in_changes_between_members_as_percent_of_their_mean_size": 115.4}}}, {"quantity": "formation energy from the elements at 0 K, with the Fermi level in mid-gap, in eV", "methods_and_checks": ["The guest comes from its element at 0 K, and any atom that it replaces returns to its own, so no compound limits their chemical potentials. The Fermi level is in the middle of HSE06's gap, and each method has its own lowest charge there. The elements have r²SCAN's structures and magnetic orders in each method, but for weak moments and moves worth under 0.05 eV, and any change that r²SCAN found in a larger supercell is added in each. Unless it's noted otherwise, the r²SCAN and rev-vdW-DF2 values are VASP's, shifted by our DFT code's difference from it on single points in r²SCAN. The HSE06 value comes from the same code and supercells as its levels, with no dispersion forces. The rev-vdW-DF2 value comes from single points in VASP on r²SCAN's structures and spins, at each charge within 0.5 eV of the lowest in r²SCAN. HSE06's and rev-vdW-DF2's formation energies haven't been checked against measurements."], "members": [{"member": "In3AlAs4 (P-43m)", "r²SCAN+rVV10": 1.27, "HSE06": 1.34, "rev-vdW-DF2": 1.36}, {"member": "GaAlSb2 (P-4m2)", "r²SCAN+rVV10": 0.65, "HSE06": 0.67, "rev-vdW-DF2": 0.71}, {"member": "Al2SbAs (P-4m2)", "note": "It has no larger supercell.", "r²SCAN+rVV10": 0.99, "HSE06": 0.99, "rev-vdW-DF2": 1.07}, {"member": "Ga7AlAs8 (F-43m)", "r²SCAN": 1.24, "HSE06": 1.34, "rev-vdW-DF2": 1.31}, {"member": "Al4Sb3As (P-43m)", "note": "It has no larger supercell.", "r²SCAN+rVV10": 0.78, "HSE06": 0.77, "rev-vdW-DF2": 0.84}, {"member": "Ga3AlAs4 (P-43m)", "r²SCAN": 1.21, "HSE06": 1.3, "rev-vdW-DF2": 1.29}, {"member": "Al8SbAs7 (F-43m)", "r²SCAN": 1.4, "HSE06": 1.41, "rev-vdW-DF2": 1.45}, {"member": "AlSb (F-43m)", "note": "It has no larger supercell.", "r²SCAN+rVV10": 0.57, "HSE06": 0.54, "rev-vdW-DF2": 0.63}, {"member": "GaAlAs2 (P-4m2)", "r²SCAN": 1.21, "HSE06": 1.28, "rev-vdW-DF2": 1.29}, {"member": "AlAs (F-43m)", "r²SCAN": 1.33, "HSE06": 1.36, "rev-vdW-DF2": 1.41}, {"member": "InAl3As4 (P-43m)", "r²SCAN": 1.04, "HSE06": 1.07, "rev-vdW-DF2": 1.12}, {"member": "Ga3AlP4 (P-43m)", "r²SCAN": 1.57, "HSE06": 1.65, "rev-vdW-DF2": 1.59}, {"member": "InAlP2 (P-4m2)", "r²SCAN": 1.29, "HSE06": 1.32, "rev-vdW-DF2": 1.33}, {"member": "AlP (F-43m)", "r²SCAN": 1.87, "HSE06": 1.89, "rev-vdW-DF2": 1.9}, {"member": "GaAl3P4 (P-43m)", "note": "It has no larger supercell.", "r²SCAN": 1.73, "HSE06": 1.77, "rev-vdW-DF2": 1.76}, {"member": "InAl3P4 (P-43m)", "r²SCAN": 1.54, "HSE06": 1.56, "rev-vdW-DF2": 1.58}, {"member": "YAl3N4 (Cm)", "r²SCAN": 3.42, "HSE06": 3.44, "rev-vdW-DF2": 3.41}, {"member": "InAl7N8 (Cm)", "note": "In HSE06 a state came from a start with a further trapped hole, which r²SCAN wasn't given.", "r²SCAN": 4.72, "HSE06": 4.7, "rev-vdW-DF2": 4.68}, {"member": "Al7BN8 (Cm)", "r²SCAN": 4.81, "HSE06": 4.79, "rev-vdW-DF2": 4.7}, {"member": "GaAl7N8 (Cm)", "r²SCAN": 4.97, "HSE06": 4.95, "rev-vdW-DF2": 4.91}, {"member": "ScAl7N8 (Cm)", "note": "In HSE06 and DD-RSH-CAM a state came from a start with a further trapped hole, which r²SCAN wasn't given.", "r²SCAN": 4.45, "HSE06": 4.46, "rev-vdW-DF2": 4.39}, {"member": "AlN (P6_3mc)", "r²SCAN": 4.92, "HSE06": 4.9, "rev-vdW-DF2": 4.85}, {"member": "Y3Al5O12 (Ia-3d)", "r²SCAN": 6.39, "HSE06": 6.38, "rev-vdW-DF2": 6.41}, {"member": "MgAl2O4 (Fd-3m)", "r²SCAN": 6.4, "HSE06": 6.46, "rev-vdW-DF2": 6.48}, {"member": "Al2O3 (R-3c)", "note": "The shift of VASP's values is 0.24 eV downwards.", "r²SCAN": 6.29, "HSE06": 6.28, "rev-vdW-DF2": 6.41}], "agreement": {"margin": 0.1, "all methods": {"on_each_member's_sign": {"agree": 25, "disagree": 0}, "on_each_pair's_order": {"agree": 272, "disagree": 0, "too_close_to_tell": 28}}, "rev-vdW-DF2 against HSE06": {"on_each_member's_sign": {"agree": 25, "disagree": 0}, "on_each_pair's_order": {"agree": 272, "disagree": 0, "too_close_to_tell": 28}, "mean_difference": 0.0104, "mean_absolute_difference_as_percent_of_the_mean_size": 1.6, "mean_absolute_difference_in_changes_between_members_as_percent_of_their_mean_size": 2.8}, "r²SCAN against HSE06": {"on_each_member's_sign": {"agree": 20, "disagree": 0}, "on_each_pair's_order": {"agree": 172, "disagree": 0, "too_close_to_tell": 18}, "mean_difference": -0.0255, "mean_absolute_difference_as_percent_of_the_mean_size": 1.1, "mean_absolute_difference_in_changes_between_members_as_percent_of_their_mean_size": 2.0}, "r²SCAN+rVV10 against HSE06": {"on_each_member's_sign": {"agree": 5, "disagree": 0}, "on_each_pair's_order": {"agree": 8, "disagree": 0, "too_close_to_tell": 2}, "mean_difference": -0.01, "mean_absolute_difference_as_percent_of_the_mean_size": 3.0, "mean_absolute_difference_in_changes_between_members_as_percent_of_their_mean_size": 12.0}}}]}